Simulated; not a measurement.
{"formula": "Y2O3", "space_group": "Ia-3", "property": "the band gap in LAK, TASK, mTASK or HLE17, semilocal stand-ins for a hybrid", "method": {"name": "a meta-GGA made for gaps, starting from the crystal as relaxed in r²SCAN", "program": "VASP 6.6.1", "settings": {"functional": "LAK"}, "run_in": "LAK", "in_general": "Each meta-GGA is self-consistent on the ground state's structure and magnetic order, without spin–orbit coupling. Against measured gaps, our mean signed errors for s–p semiconductors and for insulators over 4.5 eV were: TASK +0.1 and −0.5 eV, mTASK +0.4 and +0.5, LAK −0.2 and −2.4, HLE17 −0.3 and −1.7, and r²SCAN −0.6 and −2.5. All were low for oxides with empty d shells, and TASK averaged −0.7 in oxides and fluorides. VASP gives the levels, and our own scripts find the band edges. Any check in GPAW calls Libxc through a wrapper of our own for LAK and HLE17, and makes some of its PAW files afresh."}, "structure": {"cell": {"a": 10.61}, "sites": [["Y", "8a", 0, 0, 0], ["Y", "24d", 0.2825, 0, 0.25], ["O", "48e", 0.0983, 0.1408, 0.6299]], "relaxed_in": "r²SCAN", "starting_structure": "a measured one from the Crystallography Open Database"}, "values": {"band_gap_in_LAK_in_eV": 4.74, "excess_of_the_least_direct_gap_over_the_band_gap_in_LAK_in_eV": 0.03}, "notes_on_the_results": {"notes": ["Band gap in LAK, by VASP, on the structure that r²SCAN gave: 4.74 eV, indirect, from a point near k = (0.53, 0, 0) to Γ. The least direct gap is 4.78 eV, at Γ. Here k is in the reciprocal axes of the conventional cell.", "Band gap in r²SCAN itself, by our DFT code in the ground state: 4.67 eV, indirect, from a point near k = (0.53, 0, 0) to Γ."]}, "run_times": {"this_calculation": ["VASP, LAK ground state and band-edge search (40 atoms, 3×3×3 k-mesh): 22 min on 16 vCPUs (AMD EPYC)."]}}